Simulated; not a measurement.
{"formula": "Mn0.75Sc0.25CoSi", "space_group": "Pnma", "property": "random alloy", "of": {"alloy": "Mn1-xScxCoSi", "x": 0.25}, "method": {"name": "r²SCAN on a special quasirandom cell of 48 atoms, at 0 K and without the entropy of mixing", "program": "The DFT code, and icet 4.0 for the arrangement", "known_error": "We have no test on such alloys, and in our tests on eight alloys of two metals, the mixing energy missed the measured or fitted one by 17 meV per atom on average, and by 48 in Cu–Au."}, "notes": ["In our tests on metals, r²SCAN made strong magnets' moments 14% too large on average, and gave moments to many that have no magnetic order, which can also shift a mixing energy.", "The cell holds only 4 Sc atoms, so it is a rough stand-in for a random alloy.", "r²SCAN puts the magnetic metals Cr, Fe and Co too low in energy beside many of their compounds, so one that has been made can seem unstable, most of all where that element is among its competing phases. In our tests, the formation energies of CoSb, Co₂P, Zr₂Co, HfCo₂, FeGe, FeSi and Cr₃Si lay about 0.1 to 0.2 eV per atom above measured ones, but those of Pt's alloys with Cr or Fe (CrPt₃, FePt, FePt₃ and Fe₃Pt) lay about as far below."], "values": {"mixing_energy_meV_per_atom": 31.3, "interaction_parameter_eV_per_shared_site": 0.5, "formation_energy_eV_per_atom": -0.512, "net_spin_moment_μB_per_atom": null, "mean_sizes_of_spin_moments_in_atomic_spheres_μB": {"Mn": 3.48, "Sc": 0.12, "Co": 0.63, "Si": 0.07}, "density_g_per_cm3": 6.09, "volume_Å3_per_atom": 12.68, "volume_above_vegards_law_percent": 0.6}, "structure": {"cell": {"a": 5.972, "b": 3.785, "c": 6.734}, "sites": [[{"Mn": 0.75, "Sc": 0.25}, "4c", 0.0071, 0.25, 0.1894], ["Co", "4c", 0.1588, 0.25, 0.5584], ["Si", "4c", 0.2836, 0.25, 0.8819]], "relaxed_in": "r²SCAN", "starting_structure": "one between the relaxed MnCoSi and ScCoSi, both begun in the structure of MnCoSi, which is a measured one from the Crystallography Open Database"}, "ground_state": {"method": "r²SCAN", "program": "dft", "energy_above_hull_meV_per_atom": 41}, "notes_on_the_results": {"notes": ["Among measured and predicted phases the hull is of Co2MnSi (Fm-3m), ScCo2Si2 (I4/mmm), Mn5Si3 (P6_3/mcm) and ScMn2Si2 (I4/mmm), and lies 10 meV per atom below the end members in this structure, from which the mixing energy is taken.", "The mixing energy takes the end members on the cell's own k-points, and would be 31.3 meV per atom with them on their usual meshes. In our tests on small cells of metals, the k-points left errors of up to 4 meV per atom in the mixing energy.", "The cell's spins were started in the antiferromagnetic order that was found for ScCoSi. Another cell, which was started in MnCoSi's order, gave a mixing energy of 33.5 meV per atom, at x = 0.25. No other start was tried, so a lower state may exist, and a real alloy's spins may be disordered. The mixing energy is taken from each end member's own lowest state, which for MnCoSi is ferromagnetic.", "ScCoSi has no spin on some or all of the sites of Mn, whose spins were started all parallel, which needn't be their own order.", "Of its spins, 8 of the 16 on Co ended reversed.", "The structure is the supercell's average, in MnCoSi's symmetry, and the atoms lie up to 0.15 Å from its sites. A learned potential took the relaxation's first steps, and DFT finished it.", "The formation energy is relative to antiferromagnetic δ-Mn (lower in r²SCAN than its usual form), hcp Sc (ferromagnetic in r²SCAN, unlike the real metal; the moments lower that metal by about 40 meV per Sc atom), ferromagnetic fcc Co (lower in r²SCAN than its usual form) and diamond Si.", "The cell's net moment of 1.00 μB per atom doesn't count as a value, since it may depend on this one arrangement, and on how its spins were started."]}, "run_times": {"this_property": ["r²SCAN single point, 13 runs (spin-polarised): from 12 s (12 atoms, 72 k-points) to 64 s (12 atoms, 600 k-points) on 4 vCPUs, summing to 7.6 min.", "r²SCAN single point, 2 runs (24 atoms, spin-polarised): 3 s (160 k-points, light settings) and 4 s (300 k-points) on one H100 GPU.", "r²SCAN relaxation (12 atoms, 280 k-points, spin-polarised, 6 steps): 15 s on 16 vCPUs (AMD EPYC).", "r²SCAN relaxation, 2 runs (12 atoms, spin-polarised): 46 s (600 k-points, 5 steps) and 84 s (280 k-points, 6 steps) on 4 vCPUs.", "r²SCAN relaxation (24 atoms, 175 k-points, spin-polarised, 6 steps): 5 s on one H100 GPU.", "r²SCAN single point, 4 runs (spin-polarised, light settings): from 2.2 min (12 atoms, 320 k-points) to 2.8 min (24 atoms, 160 k-points) on 4 vCPUs (Intel Xeon 6975P-C), summing to 10 min.", "r²SCAN single point with band energies (12 atoms, 600 k-points, bands at 256 k-points, spin-polarised): 4 s on one H100 GPU.", "r²SCAN single point with band energies (12 atoms, 600 k-points, bands at 8 k-points, spin-polarised): 47 s on 4 vCPUs (Intel Xeon 6975P-C).", "The learned potential PET-OMat, first guess at the structure, which DFT may not use (12 atoms): 13 s on 4 vCPUs (AMD EPYC).", "r²SCAN single point, 10 runs (12 atoms): from 15 s (240 k-points, light settings) to 49 s (240 k-points, spin-polarised, light settings) on 4 vCPUs (Intel Xeon), summing to 4.2 min.", "r²SCAN single point, 25 runs: from 8 s (12 atoms, 240 k-points, spin-polarised, light settings) to 6.1 min (60 atoms, 120 k-points, spin-polarised) on 16 vCPUs, summing to 29 min.", "r²SCAN relaxation, 7 runs (spin-polarised): from 16 s (12 atoms, 224 k-points, 5 steps) to 17 min (60 atoms, 48 k-points, 6 steps) on 16 vCPUs, summing to 32 min.", "r²SCAN single point with band energies (24 atoms, 280 k-points, bands at 208 k-points, spin-polarised): 1.7 min on 16 vCPUs (Intel Xeon).", "The learned potential PET-OMat, relaxations of the shaken end members, with the choice of their supercell, 2 runs: 25 s (60 atoms) and 25 s (48 atoms) on 4 vCPUs (AMD EPYC).", "icet and the learned potential PET-OMat, search for a special quasirandom structure, and its relaxation to start DFT from, 2 runs: 35 s (60 atoms) and 36 s (48 atoms) on 4 vCPUs (AMD EPYC).", "Together these used 19 vCPU-hours and 15 s of an H100.", "Its runs, timed or not, include those on its pure end members."]}}